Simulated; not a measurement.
{"formula": "LaYO2Se", "space_group": "P2_1/m", "property": "Seebeck coefficient against doping and temperature", "of": {"carriers": "electrons"}, "method": {"name": "Boltzmann equation at a constant relaxation time, on HSE06's bands with spin–orbit coupling, as our own script fitted them to its levels and r²SCAN's", "program": "The DFT code and BoltzTraP2 26.3.1", "known_error": "In our only tests with gaps over 1 eV in r²SCAN, on three oxides and TiCoSb, whose gaps reach 2.2 eV, it fell short of all 14 measured coefficients, typically by a third."}, "notes": ["BoltzTraP2 interpolated the bands from 374 k-points that symmetry leaves distinct, and misses further points near the edges by about 3 meV.", "Each mass is that of one parabolic band with as many electrons and the same conductivity or Seebeck coefficient.", "The values without an axis are for grains of all orientations side by side. In so low a symmetry the axes are the conductivity's principal ones, which are found anew at each doping and temperature.", "While one sign of carrier conducts, the coefficient depends on how the relaxation time changes with energy, and not on its length. The second set of values has scattering in proportion to the density of states, which in doped crystals missed measurements by more, nearly always falling short, and sometimes had the wrong sign.", "The highest power factor is sought among the dopings of 10¹⁷ to 10²¹ per cm³ that give the coefficient the carriers' own sign, and leave the Fermi level within 0.5 eV of the gap.", "Doping only moves the Fermi level in the static crystal's bands, which is crude at 10²¹ per cm³. Phonon drag and polarons are left out, and whether the crystal can be so doped or so heated isn't calculated.", "The remaining notes are on the crystal's structure and ground state.", "The gap in r²SCAN is typically 20 to 30% too narrow, by our tests."], "structure": {"cell": {"a": 6.674, "b": 4.107, "c": 7.815, "beta": 108.38}, "sites": [["La", "2e", 0.1919, 0.25, 0.4282], ["Y", "2e", 0.1709, 0.25, 0.9204], ["O", "2e", 0.9855, 0.25, 0.6299], ["O", "2e", 0.9853, 0.25, 0.1117], ["Se", "2e", 0.549, 0.25, 0.2466]], "relaxed_in": "r²SCAN", "starting_structure": "a calculated one from the Alexandria database"}, "values": {"net_doping_per_cm3": [1e+18, 1e+19, 1e+20, 1e+21], "seebeck_coefficient_microvolt_per_K": {"300 K": [-530, -333, -152, -51], "600 K": [-628, -430, -240, -96], "900 K": [-690, -492, -298, -132]}, "seebeck_coefficient_with_scattering_by_density_of_states_microvolt_per_K": {"300 K": [-478, -283, -109, -15], "600 K": [-564, -366, -176, -35], "900 K": [-617, -419, -225, -61]}, "seebeck_coefficient_by_axis_microvolt_per_K": {"best conducting": {"300 K": [-529, -333, -155, -51], "600 K": [-630, -433, -242, -93], "900 K": [-689, -491, -296, -124]}, "second": {"300 K": [-531, -334, -149, -54], "600 K": [-629, -431, -241, -106], "900 K": [-698, -500, -307, -146]}, "third": {"300 K": [-530, -333, -151, -47], "600 K": [-623, -425, -234, -88], "900 K": [-682, -484, -289, -122]}}, "conductivity_over_relaxation_time_1e18_per_ohm_m_s": {"300 K": [0.034, 0.34, 3.3, 27], "600 K": [0.032, 0.32, 3.1, 26], "900 K": [0.028, 0.28, 2.8, 24]}, "conductivity_over_relaxation_time_by_axis_1e18_per_ohm_m_s": {"best conducting": {"300 K": [0.041, 0.4, 4.0, 34], "600 K": [0.038, 0.38, 3.7, 32], "900 K": [0.034, 0.34, 3.4, 29]}, "second": {"300 K": [0.035, 0.36, 3.5, 28], "600 K": [0.033, 0.33, 3.2, 28], "900 K": [0.03, 0.3, 2.9, 26]}, "third": {"300 K": [0.027, 0.26, 2.6, 20], "600 K": [0.024, 0.24, 2.3, 18], "900 K": [0.021, 0.21, 2.0, 16]}}, "fermi_level_above_the_conduction_band_bottom_eV": {"300 K": [-0.1, -0.03, 0.05, 0.23], "600 K": [-0.25, -0.13, 0.0, 0.21], "900 K": [-0.43, -0.25, -0.06, 0.18]}, "conductivity_mass_in_electron_masses": {"300 K": [0.82, 0.82, 0.84, 1.0], "600 K": [0.89, 0.89, 0.91, 1.1], "900 K": [0.99, 1.0, 1.0, 1.2]}, "seebeck_mass_in_electron_masses": {"300 K": [1.3, 1.3, 1.3, 1.7], "600 K": [1.4, 1.4, 1.4, 1.7], "900 K": [1.5, 1.5, 1.6, 1.7]}, "highest_power_factor_over_relaxation_time_1e10_W_per_m_K2_s": {"300 K": 7.8, "600 K": 24, "900 K": 42}, "doping_at_that_power_factor_per_cm3": {"300 K": 1e+20, "600 K": 7e+20, "900 K": 8e+20}, "seebeck_coefficient_at_that_power_factor_microvolt_per_K": {"300 K": -136, "600 K": -111, "900 K": -144}, "gap_of_these_bands_eV": 3.38}, "ground_state": {"method": "r²SCAN", "program": "dft", "energy_above_hull_meV_per_atom": 16, "magnetic_order": "none"}, "notes_on_the_results": {"notes": ["The bands are r²SCAN's, corrected by a fit to HSE06's own levels at 55 k-points. Near the edges the fit misses a point that is left out of it by about 10 meV, on average.", "The bands have a gap of 3.38 eV, against a gap of 2.87 eV in r²SCAN with spin–orbit coupling. HSE06 places f bands only roughly, so these results would be unreliable if the narrow f bands of La lay near a band edge, which this calculation doesn't tell.", "Within 0.3 eV of their bottom, the conduction bands have minima at a point near k = (0.5, 0.44, −0.5) (2 valleys) and at the zone-boundary point k = (0.5, 0, 0) (one valley, 0.14 eV higher). Here k is in the reciprocal axes of the conventional cell. Valleys with a barrier of under 15 meV between them count as one."]}, "run_times": {"this_property": ["r²SCAN+SOC single point with band energies, 7 runs (10 atoms, 50 k-points): from 8 s (bands at 11 k-points) to 34 s (bands at 97 k-points) on 16 vCPUs, summing to 2.3 min.", "Gaussian-process model of a hybrid's correction to the bands, 4 runs: 1 to 2 s each on 4 vCPUs (Intel Xeon), summing to 5 s.", "HSE06+SOC single point with band energies, 3 runs (10 atoms, 24 k-points, light settings): from 70 s to 78 s (both of those: bands at 13 k-points) on 16 vCPUs (AMD EPYC), summing to 3.7 min.", "BoltzTraP2, band interpolation and Boltzmann transport (10 atoms, 8 bands, 374 irreducible k-points): 7 s on 4 vCPUs (AMD EPYC).", "BoltzTraP2, band interpolation and search for valleys (10 atoms, 8 bands, 374 irreducible k-points): 5 s on 4 vCPUs (AMD EPYC).", "Together these used 97 vCPU-minutes."]}}